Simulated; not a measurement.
{"material": "β-Al₀.₂₅Ga₁.₇₅O₃/β-AlIn₀.₅Ga₀.₅O₃ on β-Ga₂O₃(001)", "family": "junctions of β-Ga₂O₃'s alloys", "design": {"substrate": "beta-Ga2O3", "face": "001", "first": "beta-Al0.25Ga1.75O3", "second": "beta-AlIn0.5Ga0.5O3"}, "junction": "β-Al₀.₂₅Ga₁.₇₅O₃/β-AlIn₀.₅Ga₀.₅O₃ on β-Ga₂O₃(001)", "structure": "β-gallia", "substrate": "β-Ga₂O₃", "face": "(001)", "method": {"program": "dft", "version": "0.2.0 for most permittivities and relaxations of superlattices", "settings": "PAW at 520 eV. Each layer is relaxed in r²SCAN as a strained bulk crystal. Its band edges are those of a dielectric-dependent hybrid, which is PBE0 with its share of exact exchange set once to the inverse of the layer's electronic permittivity in r²SCAN. r²SCAN adds the shifts from a finer k-mesh and from spin–orbit coupling. The potentials at the atoms of an r²SCAN superlattice line up the two layers, whose middles are held while the interfaces relax, and the barriers are the mean of its two interfaces'."}, "check_against_measurements": {"summary": "The barrier for electrons was compared with 10 measured junctions of β-(Al,Ga)₂O₃ on β-Ga₂O₃ (Bhuiyan et al., 2020, 2021 and 2023; Wakabayashi et al., 2018), each a valence offset from photoemission plus measured gaps, with up to 52% Al, which was rounded to eighths. Its mean error was 0.07 eV in a value and 0.12 eV in a change between two junctions, but nine of the ten come from one laboratory and are uncertain by 0.15 to 0.2 eV, and four are on (100), which isn't offered here since its calculated value depends by up to 0.2 eV on where the alloy's cell is cut. The barrier for holes, on which the type of alignment rests, failed its check, and the face's effect, alloys with In or more Al, other substrates and the gaps are unchecked.", "properties": {"barrier for electrons": {"bar": "met", "least_change_taken_as_resolved": "0.2 eV"}}, "failed": {"barrier for holes": "an error in a change of 0.133 eV, against a bar of 0.06 and 0.125 for predicting no change"}}, "warnings": "An alloy is one small ordered cell, the interfaces are undoped, and the atoms don't vibrate. Whether a layer could be grown, or would relax its strain, separate or take another structure, is untested.", "definitions": "The barrier for electrons is the second layer's conduction edge less the first's, and that for holes is the first's valence edge less the second's. Of the four methods, the last is the result, and the only one that the check against measurements speaks of. The substrate only sets the lattice in the plane. Strain is positive under tension, against a lattice that in an alloy is interpolated linearly between calculated ones.", "barriers_from_the_first_layer_into_the_second_eV": {"r²SCAN": {"electrons": -0.005, "holes": -0.19}, "HSE06": {"electrons": -0.082, "holes": -0.192}, "dielectric-dependent hybrid": {"electrons": -0.025, "holes": -0.064}, "that hybrid with spin–orbit coupling": {"electrons": -0.025, "holes": -0.064}}, "calculated_alignment": "between straddling and staggered, as one barrier is under 0.1 eV", "layers": [{"material": "β-Al₀.₂₅Ga₁.₇₅O₃", "is_an_ordered_model_of_an_alloy": true, "strains_along_the_cell_vectors_in_the_plane_percent": [0.46, 0.53], "principal_strains_in_the_plane_percent": [0.46, 0.53], "strain_along_the_growth_percent": -0.31, "mean_bonds_A": {"Al–O": 1.949, "Ga–O": 1.999, "Ga–O in tetrahedra": 1.846}, "electronic_permittivity_r2scan": 3.67, "share_of_exact_exchange": 0.272, "orbitals_of_the_edges_r2scan": {"valence": {"O 2p": 0.985, "Ga 4p": 0.006, "Ga 3d": 0.006}, "conduction": {"O 2s": 0.313, "O 2p": 0.026, "Al 3s": 0.04, "Ga 4s": 0.609, "Ga 4p": 0.011}}, "gap_eV": {"r²SCAN": 3.146, "HSE06": 4.284, "dielectric-dependent hybrid": 5.231, "that hybrid with spin–orbit coupling": 5.231}, "structure_before_relaxing_A": {"symbols": ["O", "O", "O", "O", "O", "O", "O", "O", "O", "O", "O", "O", "Al", "Ga", "Ga", "Ga", "Ga", "Ga", "Ga", "Ga"], "cell": [[12.254, 0.0, 0.0], [0.0, 3.039, 0.0], [-1.379751, 0.0, 5.600458]], "positions": [[1.870137, 0.0, 0.61605], [7.997137, 1.5195, 0.61605], [5.723388, 0.0, 1.439318], [11.850388, 1.5195, 1.439318], [9.531107, 0.0, 2.4474], [3.404107, 1.5195, 2.4474], [1.343142, 0.0, 3.153058], [7.470142, 1.5195, 3.153058], [5.150861, 0.0, 4.16114], [-0.976139, 1.5195, 4.16114], [9.004112, 0.0, 4.984407], [2.877112, 1.5195, 4.984407], [7.654398, 0.0, 1.758544], [1.527398, 1.5195, 1.758544], [3.219851, 0.0, 3.841914], [9.346851, 1.5195, 3.841914], [10.868291, 0.0, 1.148094], [4.741291, 1.5195, 1.148094], [0.005958, 0.0, 4.452364], [6.132958, 1.5195, 4.452364]]}, "structure_after_relaxing_A": {"symbols": ["O", "O", "O", "O", "O", "O", "O", "O", "O", "O", "O", "O", "Al", "Ga", "Ga", "Ga", "Ga", "Ga", "Ga", "Ga"], "cell": [[12.254, 0.0, 0.0], [0.0, 3.039, 0.0], [-1.396486, 0.0, 5.599711]], "positions": [[1.843575, 0.0, 0.601526], [7.944416, 1.5195, 0.662049], [5.793474, 0.0, 1.457774], [11.838712, 1.5195, 1.433347], [9.459689, 0.0, 2.403429], [3.411451, 1.5195, 2.442727], [1.345476, 0.0, 3.159349], [7.452186, 1.5195, 3.119068], [5.154377, -0.0, 4.171498], [-1.017407, 1.5195, 4.142018], [8.970772, 0.0, 4.974599], [2.899218, 1.5195, 5.010889], [7.633197, -0.0, 1.765073], [1.512568, 1.5195, 1.756513], [3.24458, 0.0, 3.853358], [9.325012, 1.5195, 3.817096], [10.842099, -0.0, 1.146138], [4.790543, 1.5195, 1.178612], [-0.018542, 0.0, 4.432052], [6.149741, 1.5195, 4.47]]}}, {"material": "β-AlIn₀.₅Ga₀.₅O₃", "is_an_ordered_model_of_an_alloy": true, "strains_along_the_cell_vectors_in_the_plane_percent": [-1.14, -0.95], "principal_strains_in_the_plane_percent": [-1.14, -0.95], "strain_along_the_growth_percent": 1.13, "mean_bonds_A": {"In–O": 2.129, "Al–O": 1.969, "Al–O in tetrahedra": 1.788, "Ga–O in tetrahedra": 1.828}, "electronic_permittivity_r2scan": 3.44, "share_of_exact_exchange": 0.291, "orbitals_of_the_edges_r2scan": {"valence": {"O 2s": 0.005, "O 2p": 0.97, "Al 3p": 0.017}, "conduction": {"O 2s": 0.266, "O 2p": 0.131, "In 5s": 0.24, "In 5p": 0.022, "Al 3s": 0.103, "Al 3p": 0.01, "Ga 4s": 0.226}}, "gap_eV": {"r²SCAN": 2.951, "HSE06": 4.009, "dielectric-dependent hybrid": 5.141, "that hybrid with spin–orbit coupling": 5.142}, "structure_before_relaxing_A": {"symbols": ["O", "O", "O", "O", "O", "O", "O", "O", "O", "O", "O", "O", "In", "Al", "In", "Al", "Al", "Ga", "Al", "Ga"], "cell": [[12.254, 0.0, 0.0], [0.0, 3.039, 0.0], [-1.312956, 0.0, 5.706573]], "positions": [[1.877485, 0.0, 0.627723], [8.004485, 1.5195, 0.627723], [5.740554, 0.0, 1.466589], [11.867554, 1.5195, 1.466589], [9.560296, 0.0, 2.493773], [3.433296, 1.5195, 2.493773], [1.380748, 0.0, 3.212801], [7.507748, 1.5195, 3.212801], [5.20049, 0.0, 4.239984], [-0.92651, 1.5195, 4.239984], [9.063559, 0.0, 5.07885], [2.936559, 1.5195, 5.07885], [7.675372, 0.0, 1.791864], [1.548372, 1.5195, 1.791864], [3.265672, 0.0, 3.914709], [9.392672, 1.5195, 3.914709], [10.881984, 0.0, 1.169848], [4.754984, 1.5195, 1.169848], [0.05906, 0.0, 4.536726], [6.18606, 1.5195, 4.536726]]}, "structure_after_relaxing_A": {"symbols": ["O", "O", "O", "O", "O", "O", "O", "O", "O", "O", "O", "O", "In", "Al", "In", "Al", "Al", "Ga", "Al", "Ga"], "cell": [[12.254, 0.0, 0.0], [0.0, 3.039, 0.0], [-1.274202, 0.0, 5.734666]], "positions": [[1.663922, -0.0, 0.563453], [8.173168, 1.5195, 0.578152], [5.643856, -0.0, 1.464739], [11.813107, 1.5195, 1.430918], [9.800312, 0.0, 2.618166], [3.24516, 1.5195, 2.285575], [1.179486, -0.0, 3.1165], [7.734638, 1.5195, 3.449091], [5.335942, 0.0, 4.269928], [-0.833309, 1.5195, 4.303749], [9.315875, 0.0, 5.171214], [2.806629, 1.5195, 5.156514], [7.74507, 0.0, 1.920277], [1.377198, 1.5195, 1.688292], [3.234727, -0.0, 3.814389], [9.602599, 1.5195, 4.046374], [10.94249, 0.0, 1.196602], [4.66826, 1.5195, 1.116928], [0.037307, -0.0, 4.538065], [6.311538, 1.5195, 4.617738]]}}], "superlattice": {"thicknesses_A": {"β-Al₀.₂₅Ga₁.₇₅O₃": 14.0, "β-AlIn₀.₅Ga₀.₅O₃": 14.3}, "atoms_held": [1, 4, 7, 10, 13, 16, 19, 21, 23, 25, 26, 28, 31, 34, 37, 39, 41, 44, 46, 48, 51, 53, 54, 56, 58, 60, 63, 66, 69, 72, 75, 78, 80, 82, 85, 88, 91, 93, 95, 98], "structure_before_relaxing_A": {"symbols": ["O", "O", "O", "O", "O", "O", "O", "O", "O", "O", "O", "O", "O", "O", "O", "O", "O", "O", "O", "O", "O", "O", "O", "O", "O", "O", "O", "O", "O", "O", "Al", "Al", "Al", "Ga", "Ga", "Ga", "Ga", "Ga", "Ga", "Ga", "Ga", "Ga", "Ga", "Ga", "Ga", "Ga", "Ga", "Ga", "Ga", "Ga", "O", "O", "O", "O", "O", "O", "O", "O", "O", "O", "O", "O", "O", "O", "O", "O", "O", "O", "O", "O", "O", "O", "O", "O", "O", "O", "O", "O", "O", "O", "In", "In", "Al", "Al", "In", "In", "In", "Al", "Al", "Al", "Al", "Al", "Ga", "Ga", "Al", "Al", "Al", "Ga", "Ga", "Ga"], "cell": [[12.254, 0.0, 0.0], [0.0, 3.039, 0.0], [5.57728, 0.0, 28.335942]], "positions": [[1.843575, 0.0, 0.601526], [12.701089, 0.0, 6.201237], [11.304603, 0.0, 11.800948], [7.944416, 1.5195, 0.662049], [6.54793, 1.5195, 6.26176], [5.151444, 1.5195, 11.861471], [5.793474, 0.0, 1.457774], [4.396988, 0.0, 7.057485], [3.000502, 0.0, 12.657196], [11.838712, 1.5195, 1.433347], [10.442226, 1.5195, 7.033058], [9.04574, 1.5195, 12.632769], [9.459689, 0.0, 2.403429], [8.063203, 0.0, 8.00314], [6.666717, 0.0, 13.602851], [3.411451, 1.5195, 2.442727], [2.014965, 1.5195, 8.042438], [12.872479, 1.5195, 13.642149], [1.345476, 0.0, 3.159349], [12.20299, 0.0, 8.75906], [7.452186, 1.5195, 3.119068], [6.0557, 1.5195, 8.718779], [5.154377, 0.0, 4.171498], [3.757891, 0.0, 9.771209], [11.236593, 1.5195, 4.142018], [9.840107, 1.5195, 9.741729], [8.970772, 0.0, 4.974599], [7.574286, 0.0, 10.57431], [2.899218, 1.5195, 5.010889], [13.756732, 1.5195, 10.6106], [7.633197, 0.0, 1.765073], [6.236711, 0.0, 7.364784], [4.840225, 0.0, 12.964495], [1.512568, 1.5195, 1.756513], [12.370082, 1.5195, 7.356224], [10.973596, 1.5195, 12.955935], [3.24458, 0.0, 3.853358], [14.102094, 0.0, 9.453069], [9.325012, 1.5195, 3.817096], [7.928526, 1.5195, 9.416807], [10.842099, 0.0, 1.146138], [9.445613, 0.0, 6.745849], [8.049127, 0.0, 12.34556], [4.790543, 1.5195, 1.178612], [3.394057, 1.5195, 6.778323], [14.251571, 1.5195, 12.378034], [12.235458, 0.0, 4.432052], [10.838972, 0.0, 10.031763], [6.149741, 1.5195, 4.47], [4.753255, 1.5195, 10.069711], [9.789606, 0.0, 17.430063], [8.515404, 0.0, 23.164729], [4.044852, 1.5195, 17.444762], [15.02465, 1.5195, 23.179428], [13.76954, 0.0, 18.331349], [12.495338, 0.0, 24.066015], [7.684791, 1.5195, 18.297528], [6.410589, 1.5195, 24.032194], [5.671996, 0.0, 19.484776], [16.651794, 0.0, 25.219442], [11.370844, 1.5195, 19.152185], [10.096642, 1.5195, 24.886851], [10.579372, 0.0, 14.248444], [9.30517, 0.0, 19.98311], [8.030968, 0.0, 25.717776], [4.880524, 1.5195, 14.581035], [15.860322, 1.5195, 20.315701], [14.58612, 1.5195, 26.050367], [14.735828, 0.0, 15.401872], [13.461626, 0.0, 21.136538], [12.187424, 0.0, 26.871204], [8.566577, 1.5195, 15.435693], [7.292375, 1.5195, 21.170359], [6.018173, 1.5195, 26.905025], [6.461761, 0.0, 16.303158], [5.187559, 0.0, 22.037824], [16.167357, 0.0, 27.77249], [12.206515, 1.5195, 16.288458], [10.932313, 1.5195, 22.023124], [9.658111, 1.5195, 27.75779], [15.870754, 0.0, 18.786887], [14.596552, 0.0, 24.521553], [9.502882, 1.5195, 18.554902], [8.22868, 1.5195, 24.289568], [12.634613, 0.0, 14.946333], [11.360411, 0.0, 20.680999], [10.086209, 0.0, 26.415665], [6.748485, 1.5195, 15.178318], [5.474283, 1.5195, 20.912984], [16.454081, 1.5195, 26.64765], [6.814174, 0.0, 18.063212], [5.539972, 0.0, 23.797878], [12.793944, 1.5195, 17.983538], [11.519742, 1.5195, 23.718204], [9.437193, 0.0, 15.670009], [8.162991, 0.0, 21.404675], [6.888789, 0.0, 27.139341], [3.457424, 1.5195, 15.749682], [14.437222, 1.5195, 21.484348], [13.16302, 1.5195, 27.219014]]}, "structure_after_relaxing_A": {"symbols": ["O", "O", "O", "O", "O", "O", "O", "O", "O", "O", "O", "O", "O", "O", "O", "O", "O", "O", "O", "O", "O", "O", "O", "O", "O", "O", "O", "O", "O", "O", "Al", "Al", "Al", "Ga", "Ga", "Ga", "Ga", "Ga", "Ga", "Ga", "Ga", "Ga", "Ga", "Ga", "Ga", "Ga", "Ga", "Ga", "Ga", "Ga", "O", "O", "O", "O", "O", "O", "O", "O", "O", "O", "O", "O", "O", "O", "O", "O", "O", "O", "O", "O", "O", "O", "O", "O", "O", "O", "O", "O", "O", "O", "In", "In", "Al", "Al", "In", "In", "In", "Al", "Al", "Al", "Al", "Al", "Ga", "Ga", "Al", "Al", "Al", "Ga", "Ga", "Ga"], "cell": [[12.254, 0.0, 0.0], [0.0, 3.039, 0.0], [5.57728, 0.0, 28.335942]], "positions": [[1.762503, 0.0, 0.493103], [12.701089, 0.0, 6.201237], [11.256756, 0.0, 11.801637], [7.982482, 1.5195, 0.71271], [6.54793, 1.5195, 6.26176], [5.208156, 1.5195, 11.899266], [5.828549, 0.0, 1.451046], [4.396988, 0.0, 7.057485], [3.084047, 0.0, 12.738535], [11.82764, 1.5195, 1.473319], [10.442226, 1.5195, 7.033058], [8.999384, 1.5195, 12.582445], [9.477798, 0.0, 2.412248], [8.063203, 0.0, 8.00314], [6.751409, 0.0, 13.719363], [3.39232, 1.5195, 2.430413], [2.014965, 1.5195, 8.042438], [12.884608, 1.5195, 13.502025], [1.340647, 0.0, 3.137636], [12.20299, 0.0, 8.75906], [7.461986, 1.5195, 3.13614], [6.0557, 1.5195, 8.718779], [5.149289, 0.0, 4.152871], [3.757891, 0.0, 9.771209], [11.23694, 1.5195, 4.169352], [9.840107, 1.5195, 9.741729], [8.970772, 0.0, 4.974599], [7.547496, 0.0, 10.569712], [2.899218, 1.5195, 5.010889], [13.796977, 1.5195, 10.616616], [7.656819, 0.0, 1.813665], [6.236711, 0.0, 7.364784], [4.957085, 0.0, 13.042399], [1.506589, 1.5195, 1.678689], [12.370082, 1.5195, 7.356224], [10.882278, 1.5195, 12.939222], [3.213698, 0.0, 3.845408], [14.102094, 0.0, 9.453069], [9.346481, 1.5195, 3.824627], [7.928526, 1.5195, 9.416807], [10.857751, 0.0, 1.12999], [9.445613, 0.0, 6.745849], [8.014445, 0.0, 12.348693], [4.807604, 1.5195, 1.227351], [3.394057, 1.5195, 6.778323], [14.352623, 1.5195, 12.353634], [12.235458, 0.0, 4.432052], [10.831214, 0.0, 10.028849], [6.149741, 1.5195, 4.47], [4.771048, 1.5195, 10.092867], [9.762967, 0.0, 17.42244], [8.515404, 0.0, 23.164729], [4.112241, 1.5195, 17.448046], [15.02465, 1.5195, 23.179428], [13.76954, 0.0, 18.331349], [12.492302, 0.0, 24.031075], [7.684791, 1.5195, 18.297528], [6.416939, 1.5195, 24.049127], [5.671996, 0.0, 19.484776], [16.640867, 0.0, 25.194689], [11.370844, 1.5195, 19.152185], [10.109768, 1.5195, 24.917156], [10.651738, 0.0, 14.347876], [9.30517, 0.0, 19.98311], [8.053004, 0.0, 25.730529], [4.848424, 1.5195, 14.403043], [15.860322, 1.5195, 20.315701], [14.568531, 1.5195, 26.043184], [14.80564, 0.0, 15.506093], [13.461626, 0.0, 21.136538], [12.239252, 0.0, 26.839453], [8.514537, 1.5195, 15.375933], [7.292375, 1.5195, 21.170359], [5.994474, 1.5195, 26.903208], [6.412741, 0.0, 16.277533], [5.187559, 0.0, 22.037824], [16.101014, 0.0, 27.666093], [12.205092, 1.5195, 16.313308], [10.932313, 1.5195, 22.023124], [9.77375, 1.5195, 27.850698], [15.870754, 0.0, 18.786887], [14.558062, 0.0, 24.518338], [9.502882, 1.5195, 18.554902], [8.252157, 1.5195, 24.297414], [12.745449, 0.0, 15.014688], [11.360411, 0.0, 20.680999], [10.114006, 0.0, 26.481809], [6.661957, 1.5195, 15.136792], [5.474283, 1.5195, 20.912984], [16.436674, 1.5195, 26.563456], [6.796992, 0.0, 18.054004], [5.539972, 0.0, 23.797878], [12.802272, 1.5195, 17.99697], [11.519742, 1.5195, 23.718204], [9.403674, 0.0, 15.676647], [8.162991, 0.0, 21.404675], [6.881739, 0.0, 27.102147], [3.556394, 1.5195, 15.724431], [14.437222, 1.5195, 21.484348], [13.177544, 1.5195, 27.281166]]}}, "run_times": ["r²SCAN relaxation of a strained layer in the DFT code, 2 runs (20 atoms): 27 to 36 s each on 16 vCPUs (AMD EPYC).", "r²SCAN bands and permittivity of a strained layer in the DFT code, 2 runs (20 atoms): 65 to 83 s each on 16 vCPUs (AMD EPYC).", "r²SCAN, HSE06, dielectric-dependent hybrid and spin–orbit levels of a strained layer in the DFT code, 2 runs (20 atoms): 93 to 134 s each on 16 vCPUs (Intel Xeon).", "r²SCAN relaxation of the superlattice (100 atoms): 139 s on 16 vCPUs (Intel Xeon)."]}